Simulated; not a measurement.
{"series": "Ions by the loss of acac from Al(acac)ₙ, in the gas", "what_changes": "the number of acac ligands, n", "about": "These values are gathered from the members' own records, and the series may have further members that aren't given here. A pair of members is compared in the methods that have both. The methods disagree on it if two put it in opposite orders, each by more than any stated margin, and it's otherwise too close to tell if one is within that margin. Signs are counted likewise. A percentage is null where the mean size is within the margin. Agreement between methods doesn't show that they're right.", "quantities": [{"quantity": "the threshold at 0 K of dissociative attachment, with the electron on what is lost, in eV", "methods_and_checks": ["A threshold is the least energy that an electron has to bring for the parts at rest, with no barrier or resonance calculated, and a negative one means that the step gives out energy. Single points in PySCF, in a triple-zeta basis with diffuse functions (quadruple zeta for CCSD(T)), on ωB97X-D3(BJ) structures, with a shared spin–orbit shift and, unless the value is vertical, zero-point energy. A member may never have been made. Each ion has the lowest form that any start reached. Other isomers weren't searched for, and may lie lower. Thresholds of attachment aren't checked against measurements."], "members": [{"member": "e⁻ + Al(acac) → Al + acac⁻", "ωB97M-V": 2.5, "PBE0-D3(BJ)": 2.36, "r²SCAN-D4": 2.37, "B2GP-PLYP-D3(BJ)": 2.44, "CCSD(T)": 2.41}, {"member": "e⁻ + Al(acac)2 → Al(acac) + acac⁻", "ωB97M-V": 1.89, "PBE0-D3(BJ)": 2.09, "r²SCAN-D4": 2.42, "B2GP-PLYP-D3(BJ)": 1.99}, {"member": "e⁻ + Al(acac)3 → Al(acac)2 + acac⁻", "ωB97M-V": 1.87, "PBE0-D3(BJ)": 1.61, "r²SCAN-D4": 1.56, "B2GP-PLYP-D3(BJ)": 1.9}], "agreement": {"margin": 0.05, "all methods": {"on_each_member's_sign": {"agree": 3, "disagree": 0}, "on_each_pair's_order": {"agree": 1, "disagree": 0, "too_close_to_tell": 2}}, "PBE0-D3(BJ) against ωB97M-V": {"on_each_member's_sign": {"agree": 3, "disagree": 0}, "on_each_pair's_order": {"agree": 2, "disagree": 0, "too_close_to_tell": 1}, "mean_difference": -0.0667, "mean_absolute_difference_as_percent_of_the_mean_size": 9.6, "mean_absolute_difference_in_changes_between_members_as_percent_of_their_mean_size": 73.0}, "r²SCAN-D4 against ωB97M-V": {"on_each_member's_sign": {"agree": 3, "disagree": 0}, "on_each_pair's_order": {"agree": 1, "disagree": 0, "too_close_to_tell": 2}, "mean_difference": 0.03, "mean_absolute_difference_as_percent_of_the_mean_size": 15.5, "mean_absolute_difference_in_changes_between_members_as_percent_of_their_mean_size": 133.3}, "B2GP-PLYP-D3(BJ) against ωB97M-V": {"on_each_member's_sign": {"agree": 3, "disagree": 0}, "on_each_pair's_order": {"agree": 2, "disagree": 0, "too_close_to_tell": 1}, "mean_difference": 0.0233, "mean_absolute_difference_as_percent_of_the_mean_size": 3.0, "mean_absolute_difference_in_changes_between_members_as_percent_of_their_mean_size": 25.4}}}, {"quantity": "the threshold at 0 K of dissociative ionisation, in eV", "methods_and_checks": ["A threshold is the least energy that an electron has to bring for the parts at rest, with no barrier or resonance calculated, and a negative one means that the step gives out energy. Single points in PySCF, in a triple-zeta basis with diffuse functions (quadruple zeta for CCSD(T)), on ωB97X-D3(BJ) structures, with a shared spin–orbit shift and, unless the value is vertical, zero-point energy. A member may never have been made. Each ion has the lowest form that any start reached. Other isomers weren't searched for, and may lie lower. The check that follows covers only the members that are marked as within it. On 16 measured thresholds of dissociative ionisation (of halomethanes, three hydrides and three carbonyls), ωB97M-V is off by a mean of 0.25 eV (2.1%), which passes the limit of 3% that was set beforehand, as do its trends."], "members": [{"member": "e⁻ + Al(acac) → Al⁺ + acac + 2 e⁻", "ωB97M-V": 10.87, "PBE0-D3(BJ)": 11.13, "r²SCAN-D4": 11.23, "B2GP-PLYP-D3(BJ)": 11.13, "CCSD(T)": 11.13}, {"member": "e⁻ + Al(acac)2 → Al(acac)⁺ + acac + 2 e⁻", "ωB97M-V": 11.5, "PBE0-D3(BJ)": 11.45, "r²SCAN-D4": 11.64, "B2GP-PLYP-D3(BJ)": 11.49}, {"member": "e⁻ + Al(acac)3 → Al(acac)2⁺ + acac + 2 e⁻", "ωB97M-V": 9.06, "PBE0-D3(BJ)": 8.91, "r²SCAN-D4": 9.05, "B2GP-PLYP-D3(BJ)": 9.14}], "agreement": {"margin": 0.05, "all methods": {"on_each_member's_sign": {"agree": 3, "disagree": 0}, "on_each_pair's_order": {"agree": 3, "disagree": 0}}, "PBE0-D3(BJ) against ωB97M-V": {"on_each_member's_sign": {"agree": 3, "disagree": 0}, "on_each_pair's_order": {"agree": 3, "disagree": 0}, "mean_difference": 0.02, "mean_absolute_difference_as_percent_of_the_mean_size": 1.5, "mean_absolute_difference_in_changes_between_members_as_percent_of_their_mean_size": 16.8}, "r²SCAN-D4 against ωB97M-V": {"on_each_member's_sign": {"agree": 3, "disagree": 0}, "on_each_pair's_order": {"agree": 3, "disagree": 0}, "mean_difference": 0.163, "mean_absolute_difference_as_percent_of_the_mean_size": 1.6, "mean_absolute_difference_in_changes_between_members_as_percent_of_their_mean_size": 15.2}, "B2GP-PLYP-D3(BJ) against ωB97M-V": {"on_each_member's_sign": {"agree": 3, "disagree": 0}, "on_each_pair's_order": {"agree": 3, "disagree": 0}, "mean_difference": 0.11, "mean_absolute_difference_as_percent_of_the_mean_size": 1.1, "mean_absolute_difference_in_changes_between_members_as_percent_of_their_mean_size": 11.1}}}, {"quantity": "the threshold at 0 K of dissociative attachment, with the electron on what remains, in eV", "methods_and_checks": ["A threshold is the least energy that an electron has to bring for the parts at rest, with no barrier or resonance calculated, and a negative one means that the step gives out energy. Single points in PySCF, in a triple-zeta basis with diffuse functions (quadruple zeta for CCSD(T)), on ωB97X-D3(BJ) structures, with a shared spin–orbit shift and, unless the value is vertical, zero-point energy. A member may never have been made. Each ion has the lowest form that any start reached. Other isomers weren't searched for, and may lie lower. Thresholds of attachment aren't checked against measurements."], "members": [{"member": "e⁻ + Al(acac) → Al⁻ + acac", "ωB97M-V": 4.89, "PBE0-D3(BJ)": 4.54, "r²SCAN-D4": 4.49, "B2GP-PLYP-D3(BJ)": 4.94, "CCSD(T)": 4.73}, {"member": "e⁻ + Al(acac)2 → Al(acac)⁻ + acac", "ωB97M-V": 4.01, "PBE0-D3(BJ)": 4.04, "r²SCAN-D4": 4.3, "B2GP-PLYP-D3(BJ)": 4.22}, {"member": "e⁻ + Al(acac)3 → Al(acac)2⁻ + acac", "note": "The triplet of Al(acac)2⁻ lies too close to its singlet to be sure of its spin. In ωB97M-V, Al(acac)2⁻ is a mixture of spins (⟨S²⟩ is 1.05, against 0.00 for a pure singlet), and no energy is corrected for that.", "ωB97M-V": 3.48, "PBE0-D3(BJ)": 3.17, "r²SCAN-D4": 3.21, "B2GP-PLYP-D3(BJ)": 3.67}], "agreement": {"margin": 0.05, "all methods": {"on_each_member's_sign": {"agree": 3, "disagree": 0}, "on_each_pair's_order": {"agree": 3, "disagree": 0}}, "PBE0-D3(BJ) against ωB97M-V": {"on_each_member's_sign": {"agree": 3, "disagree": 0}, "on_each_pair's_order": {"agree": 3, "disagree": 0}, "mean_difference": -0.21, "mean_absolute_difference_as_percent_of_the_mean_size": 5.6, "mean_absolute_difference_in_changes_between_members_as_percent_of_their_mean_size": 27.0}, "r²SCAN-D4 against ωB97M-V": {"on_each_member's_sign": {"agree": 3, "disagree": 0}, "on_each_pair's_order": {"agree": 3, "disagree": 0}, "mean_difference": -0.127, "mean_absolute_difference_as_percent_of_the_mean_size": 7.8, "mean_absolute_difference_in_changes_between_members_as_percent_of_their_mean_size": 48.9}, "B2GP-PLYP-D3(BJ) against ωB97M-V": {"on_each_member's_sign": {"agree": 3, "disagree": 0}, "on_each_pair's_order": {"agree": 3, "disagree": 0}, "mean_difference": 0.15, "mean_absolute_difference_as_percent_of_the_mean_size": 3.6, "mean_absolute_difference_in_changes_between_members_as_percent_of_their_mean_size": 11.3}}}]}